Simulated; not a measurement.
{"formula": "LiCo2O4", "space_group": "C2/c", "property": "orbital make-up of the electronic states", "method": {"name": "r²SCAN+U (U = 2.3 eV on Co), with Löwdin's projections of the states", "program": "our DFT code", "known_error": "In our tests on eleven compounds of Cr to Ni, VASP's U, which acts on other orbitals than our DFT code's, gave the d states 1 to 9 points more of the valence edge, in one made the lowest empty state another band's, and moved the d states' centre up by up to 0.4 eV and the anion's p down by up to 0.6 in the five where those were compared, while another choice of orbitals often changes a share by 10 to 60% of itself."}, "notes": ["Our DFT code projects the states on free atoms' orbitals, made orthogonal by Löwdin's method, and our own script averages over energy, so counts and shares are approximate.", "A shell's centre is the mean energy of the middle 80% of its filled states, over all its element's atoms, and its marks are the means around their 10% and 90% points. Its count includes its share of the bonds, so a formally empty shell has one too.", "What a shell has below the lowest energy that is counted, as in the 2s bands of N, O and F, is left out, so its count can be short.", "Energies are from the valence-band top, and states are counted down to −12 eV. A shell may have gaps between its marks, so its centre is a mean and needn't be a level. Weight in a distant band can pull a mark far out, and the centre too.", "The U lowers the filled states of the shell that it acts on and raises the empty ones, so these figures depend on its size.", "The shares of the highest filled and the lowest empty state are means over any states that are degenerate with them. Those within 0.3 eV can differ, since a flatter band nearby can outweigh that state.", "The rest of the states lies in shells that aren't named, such as most elements' outer s, or in no orbital, as between the atoms. Most metals' empty p shells aren't projected on, so their neighbours' counts and shares take in part of that weight.", "The remaining notes are on the crystal's structure and ground state.", "In our tests on oxides, the gap in r²SCAN with a U missed measured ones by 0.5 eV on average, and was about as often too wide as too narrow.", "r²SCAN+U can choose the wrong magnetic order, or give one to a crystal that really has none.", "With a U, an order of the d orbitals can distort a crystal far more than it really does."], "caution": "The crystal's structure or ground state is in some doubt; see the notes after the results.", "structure": {"cell": {"a": 7.908, "b": 7.907, "c": 5.656, "beta": 134.32}, "sites": [["Li", "4e", 0, 0.3799, 0.25], ["Co", "4a", 0, 0, 0], ["Co", "4c", 0.25, 0.25, 0], ["O", "8f", 0.0002, 0.2408, 0.5297], ["O", "8f", 0.2238, 0.0156, 0.9671]], "relaxed_in": "r²SCAN+U (U = 2.3 eV on Co)", "starting_structure": "a calculated one from the Open Quantum Materials Database"}, "values": {"filled_shells": {"Co 3d": {"electrons_per_atom": 7.0, "centre_eV": -2.73, "lower_mark_eV": -5.8, "upper_mark_eV": -0.5}, "O 2p": {"electrons_per_atom": 5.0, "centre_eV": -3.24, "lower_mark_eV": -5.7, "upper_mark_eV": -0.8}}, "shares_within_0.3_eV_of_the_valence_band_top_percent": {"Co 3d": 56, "O 2p": 42, "the rest": 1}, "shares_within_0.3_eV_of_the_conduction_band_bottom_percent": {"Co 3d": 78, "O 2p": 19, "the rest": 3}, "shares_of_the_highest_filled_state_percent": {"Co 3d": 61, "O 2p": 38, "the rest": 1}, "shares_of_the_lowest_empty_state_percent": {"Co 3d": 54, "O 2p": 37, "the rest": 9}}, "ground_state": {"method": "r²SCAN+U", "program": "our DFT code", "energy_above_hull_meV_per_atom": 7, "magnetic_order": "antiferromagnetic"}, "notes_on_the_results": {"notes": ["The remaining notes are on the crystal's structure and ground state.", "The crystal's relaxation began in space group Fd-3m with 14 atoms in the primitive cell, and didn't keep that symmetry.", "The electrons with a U may settle in several states, and this is the lowest that a search found in this cell."]}, "run_times": {"this_property": ["Our DFT code, r²SCAN+U single point with density of states (28 atoms, 100 k-points, 700-point k-mesh for the density of states, spin-polarised): 2.4 min on 16 vCPUs (AMD EPYC)."]}}